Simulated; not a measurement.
{"material": "amorphous SiO₂/largely crystalline HfO₂ with an oxide layer of 50% Ce and 50% Ti", "family": "dipole layers between amorphous silica and largely crystalline hafnia", "design": {"dopant": "Ti", "codopant": "Ce", "share": 50}, "added_cations_1e14_per_cm2": {"Ce": 3.63, "Ti": 3.63}, "method": "Learned potentials made this structure. NEP89 quenched the two films, and PET-MAD relaxed them, and then, with every mass set to 25 u, melted the middle of the stack at 5000 K, held it at 3200 K for 4.5 ps, cooled it to 1400 K in 9 ps and then to 100 K, and relaxed it. r²SCAN at 500 eV (PAW, Γ point, dipole correction) then relaxed it for up to 12 steps, towards 0.12 eV/Å. Atoms tagged 0 stayed where the potentials put them, and those tagged 2 moved as one body. The undoped stacks' and crystalline oxides' values were calculated beforehand in the DFT code, with the same PAW files. A threshold shift is the vacuum step of a blank, which is the same stack with a layer of HfO₂, less this stack's.", "check_against_measurements": "This method missed its check: for six elements, differences between mean shifts were 0.32 V off, where 0.25 was allowed and predicting no change gives 0.44. That supports a large change's direction, and not its size. The other quantities are unchecked. No measured shift was compared for Ce. Measured with Ti alone, in other stacks: about +0.25 V for 1 nm of its oxide (Maeng et al., Applied Physics Letters 96, 082905, 2010).", "limits": "There is no silicon channel, gate metal or fixed charge, and the layer was put at the interface by hand. The potentials have no explicit long-range electrostatics. PET-MAD's energies favour large dipoles more than r²SCAN's do, so it probably exaggerates differences between layers. The slab's free faces can set its gap. The melt's height is fixed by an assumed volume for each oxide, which the added thickness mostly repeats.", "note": "This is one small glass. Its step scatters from glass to glass by 0.6 to 1.2 V, depending on the layer, so only the mean of many is a prediction. A state's shares are as the DFT code divides it among the atoms, and another division would give other shares.", "zero_of_the_shifts": "The blank only adds HfO₂ to HfO₂, which should shift nothing, yet its vacuum step lies 0.26 ± 0.05 V from that of the stack with no layer, for an unknown cause. So the zero of these shifts is unsure by about that much, and those from the blank were mostly more negative than the measured ones.", "threshold_shift_of_all_cells_V": {"mean": -0.348, "standard_error": 0.055, "cells": 124, "mean_from_the_stack_with_no_layer": -0.085}, "r2SCAN": {"vacuum_step_hafnia_less_silica_eV": -0.128, "slab_gap_eV": 0.84, "highest_filled_state_shares": {"Si": 0.0, "O": 0.95, "Hf": 0.05, "Ce": 0.0, "Ti": 0.0}, "lowest_empty_state_shares": {"Si": 0.0, "O": 0.05, "Hf": 0.0, "Ce": 0.94, "Ti": 0.01}, "threshold_shift_V": -0.724, "largest_force_left_eV_per_angstrom": 0.108, "dopants": {"Ce": {"effective_coordination_number": 5.32, "oxygen_bond_angstrom": 2.262, "share_of_its_oxygens_on_Si": 0.26, "share_of_its_oxygens_on_Hf": 0.61}, "Ti": {"effective_coordination_number": 4.23, "oxygen_bond_angstrom": 1.877, "share_of_its_oxygens_on_Si": 0.28, "share_of_its_oxygens_on_Hf": 0.5}}, "Si_O_Si_bridges": 43, "oxygens_on_one_Si": 10, "O_O_bonds": 0}, "structure_from_the_learned_potentials": {"cell_angstrom": [10.5, 10.5, 29.0], "elements": "Si O Si O O O O O O Si O O O O Si Si O Si O Si O O O O Si O Si Si O O Si O O Si Si Si O O O Si O Si O O O Si Si Si Si O O O O O O O O O O O Si Si O O Si O O Si O O O O O O O Hf Hf O O Hf O O O Hf O O Hf O Hf O O Hf O Hf O O Hf Hf O O Hf O O Hf O O O O Hf Hf Hf O O O O O Hf O Hf O O O O O O O O Hf Hf O O O Hf Hf Hf O O O O O O Hf Hf O O O O Ce O Ce O O Ce O O Ti O O O O Ti Ti O O Ti O Ce O", "tags": "000101000011010100011110011110011111011001010010000110010001110111100011112121111121212121212111112212112121222211122122222112111221221212221222111111111111111111111111", "positions_angstrom": [[9.522, 5.212, 6.347], [1.116, 10.161, 7.557], [8.882, 2.516, 6.34], [2.202, 0.216, 9.827], [2.77, 6.05, 5.514], [8.343, 7.616, 12.692], [8.828, 3.955, 5.563], [6.67, 3.954, 8.913], [2.35, 8.626, 5.632], [1.227, 9.735, 5.968], [8.041, 9.881, 13.995], [5.409, 8.589, 12.617], [7.623, 1.512, 6.073], [4.609, 8.218, 10.053], [9.323, 7.994, 6.286], [3.436, 4.444, 9.043], [2.025, 3.406, 5.252], [4.542, 7.228, 8.797], [2.175, 1.933, 7.303], [10.113, 2.495, 10.176], [9.085, 1.262, 10.332], [0.694, 2.718, 11.487], [0.821, 3.264, 14.286], [5.944, 7.46, 7.979], [6.15, 8.318, 6.599], [5.743, 1.573, 12.953], [8.791, 6.262, 11.859], [9.98, 7.925, 9.47], [0.585, 1.99, 9.025], [8.635, 5.38, 7.714], [1.447, 2.0, 5.845], [7.052, 10.412, 10.811], [6.218, 2.321, 10.738], [4.38, 9.023, 11.439], [4.467, 2.624, 13.281], [2.083, 3.674, 11.506], [1.71, 0.561, 5.124], [4.228, 3.068, 9.257], [4.589, 0.123, 11.165], [3.375, 7.465, 6.083], [9.518, 6.581, 5.504], [5.952, 0.901, 11.462], [7.717, 8.217, 6.179], [4.339, 5.732, 9.394], [3.365, 7.484, 7.708], [2.111, 4.739, 6.228], [1.566, 9.659, 10.971], [8.258, 4.146, 8.69], [6.875, 0.624, 7.239], [3.033, 4.495, 7.524], [9.944, 7.774, 7.793], [0.229, 0.56, 14.785], [3.352, 2.816, 12.085], [5.924, 9.937, 6.691], [8.842, 2.826, 7.938], [8.983, 9.075, 9.964], [4.935, 7.755, 5.627], [0.576, 4.932, 6.726], [10.242, 9.147, 5.598], [0.91, 8.441, 10.056], [8.294, 10.478, 9.756], [5.762, 2.707, 9.263], [5.98, 1.523, 8.231], [9.48, 6.646, 10.395], [4.254, 1.778, 16.021], [9.244, 3.886, 10.016], [7.53, 5.239, 11.801], [1.67, 0.915, 8.455], [10.326, 1.927, 5.968], [8.086, 10.448, 8.084], [2.167, 4.223, 9.993], [3.7, 1.863, 14.484], [6.245, 8.979, 15.478], [0.989, 8.753, 16.125], [1.397, 4.623, 23.871], [1.982, 6.98, 16.175], [8.402, 6.068, 22.341], [0.81, 4.4, 18.336], [5.22, 0.514, 16.327], [4.651, 5.4, 15.447], [4.95, 3.236, 16.323], [1.416, 1.004, 20.269], [6.645, 2.232, 21.865], [10.11, 1.462, 19.631], [1.391, 2.179, 23.808], [4.681, 5.902, 19.97], [3.146, 3.475, 23.447], [1.139, 6.025, 20.222], [6.647, 3.482, 23.451], [9.767, 5.404, 12.895], [4.9, 9.873, 23.868], [0.577, 7.914, 19.305], [10.144, 7.475, 21.85], [9.705, 5.018, 19.434], [8.369, 0.732, 20.214], [1.026, 7.198, 14.062], [0.215, 10.46, 16.831], [6.99, 3.585, 16.899], [6.65, 10.202, 22.054], [8.403, 9.88, 23.865], [6.92, 2.128, 19.697], [3.15, 4.946, 22.056], [5.944, 5.477, 16.99], [6.435, 6.012, 18.99], [10.147, 10.201, 22.044], [2.673, 5.323, 14.852], [3.145, 2.225, 21.86], [9.009, 3.181, 19.667], [4.9, 0.816, 22.345], [10.15, 8.729, 23.434], [1.398, 0.813, 22.333], [10.139, 2.229, 21.854], [0.11, 9.803, 18.794], [9.895, 6.897, 18.192], [8.153, 6.048, 20.196], [8.398, 2.187, 23.817], [4.9, 6.064, 22.344], [0.235, 1.813, 17.699], [3.152, 8.727, 23.438], [6.66, 7.48, 21.859], [3.154, 7.473, 21.855], [3.152, 10.198, 22.047], [4.894, 4.625, 23.876], [1.918, 5.015, 12.34], [8.85, 10.164, 16.593], [1.4, 7.432, 23.803], [3.064, 3.371, 19.096], [4.899, 8.859, 17.093], [7.281, 0.344, 15.654], [8.41, 7.436, 23.816], [6.649, 4.952, 22.062], [6.046, 7.86, 18.284], [8.398, 0.82, 22.339], [1.399, 6.059, 22.337], [2.881, 5.332, 19.206], [4.893, 2.182, 23.821], [6.342, 3.876, 18.965], [4.905, 7.433, 23.814], [8.399, 4.63, 23.872], [10.149, 4.946, 22.051], [8.75, 7.466, 15.399], [6.655, 8.73, 23.444], [10.146, 3.476, 23.443], [1.401, 9.873, 23.858], [2.875, 1.656, 16.874], [8.364, 4.995, 17.817], [5.994, 6.497, 14.329], [1.562, 3.528, 16.663], [2.129, 7.357, 18.255], [3.308, 1.239, 19.236], [7.258, 1.739, 17.73], [2.799, 8.943, 11.772], [7.637, 3.824, 13.437], [5.231, 1.104, 20.111], [8.149, 4.706, 15.386], [0.949, 5.369, 13.806], [9.054, 2.195, 13.045], [0.611, 10.348, 12.112], [3.081, 5.271, 17.195], [3.927, 7.469, 15.978], [9.124, 6.033, 16.351], [0.209, 1.761, 13.384], [5.16, 4.008, 13.767], [3.642, 9.858, 18.264], [6.69, 8.064, 13.874], [7.277, 2.309, 15.187], [9.953, 8.857, 14.036], [0.35, 5.525, 15.908]]}, "structure_after_r2SCAN": {"cell_angstrom": [10.5, 10.5, 29.0], "elements": "Si O Si O O O O O O Si O O O O Si Si O Si O Si O O O O Si O Si Si O O Si O O Si Si Si O O O Si O Si O O O Si Si Si Si O O O O O O O O O O O Si Si O O Si O O Si O O O O O O O Hf Hf O O Hf O O O Hf O O Hf O Hf O O Hf O Hf O O Hf Hf O O Hf O O Hf O O O O Hf Hf Hf O O O O O Hf O Hf O O O O O O O O Hf Hf O O O Hf Hf Hf O O O O O O Hf Hf O O O O Ce O Ce O O Ce O O Ti O O O O Ti Ti O O Ti O Ce O", "tags": "000101000011010100011110011110011111011001010010000110010001110111100011112121111121212121212111112212112121222211122122222112111221221212221222111111111111111111111111", "positions_angstrom": [[9.522, 5.212, 6.347], [1.116, 10.161, 7.557], [8.882, 2.516, 6.34], [2.129, 0.202, 9.838], [2.77, 6.05, 5.514], [8.152, 7.603, 12.527], [8.828, 3.955, 5.563], [6.67, 3.954, 8.913], [2.35, 8.626, 5.632], [1.227, 9.735, 5.968], [7.764, 9.888, 13.881], [5.331, 8.723, 12.571], [7.623, 1.512, 6.073], [4.54, 8.227, 10.033], [9.323, 7.994, 6.286], [3.424, 4.447, 9.041], [2.025, 3.406, 5.252], [4.542, 7.228, 8.797], [2.175, 1.933, 7.303], [10.055, 2.466, 10.11], [9.03, 1.25, 10.292], [0.602, 2.671, 11.42], [0.541, 3.251, 14.181], [5.944, 7.46, 7.979], [6.15, 8.318, 6.599], [5.546, 1.54, 12.88], [8.555, 6.234, 11.722], [9.937, 7.894, 9.459], [0.547, 1.975, 8.975], [8.635, 5.38, 7.714], [1.447, 2.0, 5.845], [7.01, 10.386, 10.795], [6.231, 2.305, 10.733], [4.303, 9.074, 11.388], [4.254, 2.582, 13.141], [1.945, 3.672, 11.403], [1.71, 0.561, 5.124], [4.228, 3.078, 9.263], [4.524, 0.15, 10.981], [3.375, 7.465, 6.083], [9.518, 6.581, 5.504], [5.882, 0.867, 11.409], [7.717, 8.217, 6.179], [4.33, 5.732, 9.397], [3.365, 7.484, 7.708], [2.111, 4.739, 6.228], [1.482, 9.627, 10.95], [8.258, 4.146, 8.69], [6.875, 0.624, 7.239], [3.033, 4.495, 7.524], [9.944, 7.774, 7.793], [-0.009, 0.533, 14.66], [3.224, 2.807, 11.902], [5.924, 9.937, 6.691], [8.842, 2.826, 7.938], [8.966, 9.061, 9.962], [4.935, 7.755, 5.627], [0.576, 4.932, 6.726], [10.242, 9.147, 5.598], [0.873, 8.373, 10.057], [8.257, 10.45, 9.75], [5.761, 2.713, 9.262], [5.98, 1.523, 8.231], [9.364, 6.61, 10.317], [3.852, 1.728, 15.808], [9.22, 3.877, 10.012], [7.262, 5.262, 11.59], [1.67, 0.915, 8.455], [10.326, 1.927, 5.968], [8.086, 10.448, 8.084], [2.093, 4.223, 9.902], [3.38, 1.797, 14.248], [5.959, 8.959, 15.431], [0.522, 8.629, 15.849], [0.797, 4.344, 23.584], [1.585, 6.938, 16.082], [7.803, 5.789, 22.054], [0.232, 4.386, 17.939], [4.806, 0.471, 16.134], [4.291, 5.422, 15.254], [4.524, 3.187, 16.121], [0.844, 0.743, 20.028], [6.046, 1.954, 21.578], [9.53, 1.196, 19.402], [0.791, 1.901, 23.521], [4.139, 5.708, 19.777], [2.546, 3.196, 23.16], [0.505, 5.774, 19.967], [6.047, 3.203, 23.164], [9.443, 5.276, 12.745], [4.3, 9.595, 23.581], [-0.123, 7.731, 19.178], [9.544, 7.196, 21.563], [9.164, 4.765, 19.17], [7.744, 0.504, 19.926], [0.653, 7.225, 13.689], [-0.059, 10.362, 16.671], [6.573, 3.516, 16.668], [6.05, 9.923, 21.767], [7.803, 9.601, 23.578], [6.349, 1.953, 19.433], [2.55, 4.667, 21.769], [5.552, 5.443, 16.809], [5.868, 5.927, 18.822], [9.547, 9.922, 21.757], [2.292, 5.356, 14.718], [2.545, 1.946, 21.573], [8.492, 2.94, 19.39], [4.301, 0.538, 22.058], [9.55, 8.45, 23.147], [0.798, 0.535, 22.046], [9.539, 1.95, 21.567], [-0.421, 9.602, 18.58], [9.262, 6.822, 17.926], [7.633, 5.834, 19.904], [7.799, 1.908, 23.53], [4.301, 5.786, 22.057], [-0.021, 1.665, 17.612], [2.552, 8.449, 23.151], [6.061, 7.202, 21.572], [2.554, 7.195, 21.568], [2.552, 9.919, 21.76], [4.294, 4.347, 23.589], [1.699, 4.994, 12.23], [8.563, 10.224, 16.435], [0.8, 7.153, 23.516], [2.403, 3.302, 18.82], [4.461, 8.864, 16.918], [6.936, 0.348, 15.568], [7.81, 7.158, 23.529], [6.05, 4.674, 21.775], [5.448, 7.795, 18.19], [7.798, 0.542, 22.052], [0.8, 5.781, 22.05], [2.318, 5.26, 19.029], [4.293, 1.904, 23.534], [5.895, 3.755, 18.715], [4.306, 7.154, 23.527], [7.8, 4.352, 23.585], [9.549, 4.668, 21.764], [8.226, 7.434, 15.127], [6.056, 8.451, 23.157], [9.546, 3.198, 23.156], [0.801, 9.595, 23.571], [2.451, 1.608, 16.605], [8.02, 4.752, 17.476], [5.593, 6.543, 14.185], [1.203, 3.482, 16.454], [1.494, 7.222, 18.138], [2.665, 1.14, 18.977], [6.78, 1.604, 17.462], [2.736, 8.993, 11.775], [7.376, 3.775, 13.214], [4.629, 0.933, 19.749], [7.656, 4.744, 15.085], [0.637, 5.426, 13.625], [8.855, 2.146, 12.902], [0.451, 10.281, 12.038], [2.673, 5.248, 17.051], [3.518, 7.463, 15.837], [8.688, 6.033, 16.126], [0.005, 1.751, 13.283], [4.897, 3.984, 13.634], [2.96, 9.78, 17.855], [6.508, 8.032, 13.886], [7.001, 2.283, 14.999], [9.661, 8.903, 13.79], [-0.077, 5.597, 15.619]]}, "run_times": ["melt and quench of 2 cells with the learned potential PET-MAD, 64 runs (168 atoms): 2,435 to 5,540 s each on 4 vCPUs (AMD EPYC, Intel Xeon).", "r²SCAN relaxation, 128 runs (168 atoms): 388 to 6,854 s each on 16 vCPUs (AMD EPYC, Intel Xeon).", "HSE06 single point, 3 runs (168 atoms): 588 to 840 s each on 16 vCPUs (AMD EPYC)."]}